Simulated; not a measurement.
{"series": "Guests making the same hops into vacancies of amorphous Ta₃₆Si₁₄N₅₀, in which only the guest changes", "guest": "Nb", "host": "amorphous Ta₃₆Si₁₄N₅₀", "what": "One Nb atom on a site of Ta, hopping into a vacancy of that site's element beside it. A real glass needn't diffuse by vacancies, which can close up, above all when it's warm.", "method": "Plane-wave PAW DFT in our DFT code, in neutral cells at the host's own lattice, with a Gaussian smearing of 0.1 eV and no vibrational terms. r²SCAN relaxed the atoms to about 0.025 eV/Å, and ran climbing-image elastic bands to 0.06, at the one k-point (¼, ¼, ¼) and without the program's default test that a top has only one unstable direction. Its energies are single points with a search for lower electronic states, on a shifted 2×2×2 mesh, with a smooth cutoff centred on 510 eV, and are extrapolated to no smearing. PBEsol and RPBE have the same structures, scaled to the host's volume in that functional, with no relaxation or search of their own, so a very low barrier can come out negative. They start from r²SCAN's state, or for a foreign guest from V to Ni afresh, with a moment on it.", "search": "The learned potential PET-MAD-S 1.6 tried 24 random vacancies, each with up to three of its nearest like atoms. 20 stayed open at both ends of a hop with a barrier, and each took its easiest such hop. r²SCAN ran 12 of them for the host's own atom, and these are among those that it confirmed. So they aren't a fair sample of all its sites, and probably favour that atom over a guest. A guest starts from that atom's band. The potential also relaxed three bowed paths for it, and r²SCAN ran the lowest that went another way, if that was about as low. Other neighbours' hops, and the vacancy's way back round the guest, weren't tried.", "definitions": "The substitution energy is that of exchanging a host atom for the guest, with both elements as reservoirs. It and the binding count from any lower state to which the host relaxed once its atom was put back (host_settled_by_eV). A vacancy's formation energy is against its own element too. The binding is positive where the guest makes the vacancy cheaper to form. The barrier is the path's top over its start. The activation over the host's own atom is the guest's barrier, less that atom's on the same hop and less the binding. An element's reference is its crystal, relaxed in each functional: body-centred cubic Nb; body-centred cubic Ta. A rate is (kT/h) exp(−barrier/kT), with that prefactor assumed, for a guest that is already at the start. It ignores the hop back, and so is no rate of diffusion. Neighbours lie within 0.45 Å of the sum of the two covalent radii. Charges and volumes are Bader's, and are null where the program warned of unstable basins at or beside the guest, and for Be, whose charges proved erratic. Moments are Hirshfeld's, and in a host that is otherwise no magnet a small one on the cell alone may be an artefact. atoms_near lists those within 3.6 Å of the guest, by their x, y and z from it in Å. band is at the one k-point, and gives each image's distance of the guest from its start in Å, and its energy in eV. Of the other bands, an unfinished one was usually stopped as too high, so its top is no saddle, and one to no well ends under 0.05 eV below its top. band's_warnings are the program's own codes. estimated_change_at_a_relaxed_volume_eV comes from the pressures and the bulk modulus, and isn't included in any value.", "lab_check": "This sort of host hasn't been checked. In metallic glasses, changes between guests in the main method's mean activation over the host's own atom missed those in measured activation energies of diffusion by 105% of their size.", "known_errors": "Sites differ, and one guest's barriers in one host scatter by a median 60% of their mean. A missed path leaves a barrier too high. Twice as many bowed paths from another seed moved 48 barriers by a mean of 0.000 eV (0.0% of their mean size). Going from the one k-point to the mesh moved 1309 barriers of voids and vacancies by a mean of 0.05 eV (5% of their mean size), and a 3×3×3 mesh then moved 16 voids' barriers by a mean of 0.02 eV (1% of their mean size). VASP's r²SCAN, on the same structures, differed from 23 barriers by a mean of 0.005 eV (0.5% of their mean size). The test of a top's order left 13 voids' barriers unchanged, 12 of them in metallic glasses. Three more, in trial cells of nitrides, gave no comparison, as the repeat found a lower start. No larger cell was tried.", "the_host": {"cells": "3 periodic cells with no surface, chosen from four or five for a low energy and no strong Bragg peak, though so small a cell can be partly ordered or demixed. Learned potentials quenched them from the melt (NEP89, under 1 GPa, at about 500 K/ps; PET-MAD-S 1.6 at about 200 K/ps), with springs to keep hot anions from pairing. The learned PET-MAD-S 1.6 annealed each briefly and kept whichever of 320 or more local disturbances, swaps of unlike atoms among them, lowered it, and r²SCAN relaxed it to about zero stress. Such a glass can still settle further, and a deposited film can be more porous, less pure or crystalline.", "atoms_in_a_cell": {"N": 56, "Si": 16, "Ta": 40}, "in_r²SCAN_without_spin": {"density_g_cm3": 10.23, "one_cell's_rough_bulk_modulus_GPa": 190, "states_at_the_Fermi_level_per_eV_and_atom": 0.2}}, "over_the_hops": {"on_Ta_sites": {"substitution_energy_eV": {"count": 1, "mean": {"r²SCAN": 0.03, "PBEsol": 0.03, "RPBE": 0.01}, "methods'_agreement_beyond_0.05_eV": {"on_each_member's_sign": {"agree": 0, "disagree": 0, "too_close_to_tell": 1}}}, "binding_to_the_vacancy_eV": {"count": 1, "mean": {"r²SCAN": -0.14, "PBEsol": -0.17, "RPBE": -0.15}, "methods'_agreement_beyond_0.05_eV": {"on_each_member's_sign": {"agree": 1, "disagree": 0}}}, "barrier_eV": {"count": 1, "mean": {"r²SCAN": 0.71, "PBEsol": 0.73, "RPBE": 0.71}, "methods'_agreement_beyond_0.05_eV": {"on_each_member's_sign": {"agree": 1, "disagree": 0}}}, "activation_over_the_host's_own_atom_eV": {"count": 1, "mean": {"r²SCAN": -0.16, "PBEsol": -0.09, "RPBE": -0.16}, "methods'_agreement_beyond_0.05_eV": {"on_each_member's_sign": {"agree": 1, "disagree": 0}}}}}, "hops": [{"hop": 1, "cell": 2, "between_sites_of": "Ta", "barrier_eV": {"r²SCAN": 0.71, "PBEsol": 0.73, "RPBE": 0.71}, "end_over_start_eV": {"r²SCAN": -1.08, "PBEsol": -0.91, "RPBE": -0.97}, "substitution_energy_eV": {"r²SCAN": 0.03, "PBEsol": 0.03, "RPBE": 0.01}, "binding_to_the_vacancy_eV": {"r²SCAN": -0.14, "PBEsol": -0.17, "RPBE": -0.15}, "activation_over_the_host's_own_atom_eV": {"r²SCAN": -0.16, "PBEsol": -0.09, "RPBE": -0.16}, "barrier_of_the_host's_own_atom_eV": {"r²SCAN": 1.01, "PBEsol": 0.99, "RPBE": 1.01}, "vacancy's_formation_energy_with_no_guest_eV": {"r²SCAN": 2.25, "PBEsol": 2.56, "RPBE": 1.8}, "log10_of_the_hop's_rate_per_s": {"100 °C": {"r²SCAN": 3.3, "PBEsol": 3.0, "RPBE": 3.3, "spread": 0.3}, "400 °C": {"r²SCAN": 7.8, "PBEsol": 7.7, "RPBE": 7.8, "spread": 0.1}}, "in_r²SCAN": {"with_no_vacancy": {"distance_from_the_site_Å": 0.0, "neighbours": {"N": {"count": 5, "shortest_Å": 2.08, "mean_Å": 2.15}, "Si": {"count": 1, "shortest_Å": 3.18, "mean_Å": 3.18}, "Ta": {"count": 8, "shortest_Å": 2.79, "mean_Å": 3.1}}, "charge_e": 1.66, "volume_Å³": 11.8, "moment_μB": 0.0}, "at_the_start": {"neighbours": {"N": {"count": 4, "shortest_Å": 1.97, "mean_Å": 2.07}, "Si": {"count": 2, "shortest_Å": 3.15, "mean_Å": 3.16}, "Ta": {"count": 9, "shortest_Å": 2.95, "mean_Å": 3.36}}, "charge_e": 1.88, "volume_Å³": 12.7, "moment_μB": 0.0, "atoms_near": "N -1.05 0.92 1.39; N -1.00 -1.46 -1.03; N 1.23 -1.45 0.87; N -0.42 1.27 -1.70; N 1.45 -0.84 -2.29; Ta -2.14 0.08 -2.02; Ta 2.28 1.83 0.76; Ta -2.93 0.37 0.91; Si 0.56 -3.00 0.79; Si -1.09 2.68 1.28; N 0.65 2.99 1.15; Ta 2.81 -0.71 1.64; Ta 2.87 0.47 -1.69; N -0.79 -2.75 1.81; Ta 0.05 -2.17 -2.61; N 2.25 2.42 -1.24; Ta 0.33 3.29 -1.23; N 1.89 0.58 2.93"}, "at_the_top": {"neighbours": {"N": {"count": 4, "shortest_Å": 2.01, "mean_Å": 2.13}, "Si": {"count": 1, "shortest_Å": 2.8, "mean_Å": 2.8}, "Ta": {"count": 7, "shortest_Å": 3.03, "mean_Å": 3.38}}, "charge_e": 1.89, "volume_Å³": 14.0, "moment_μB": 0.0, "atoms_near": "N -1.05 1.41 0.98; N -0.81 -0.97 -1.58; N 1.69 -1.19 0.30; N -0.50 -2.05 1.15; Si 0.85 -2.66 0.20; N -0.33 1.82 -2.28; Ta -2.88 0.89 0.35; N 1.98 1.04 2.30; Ta -1.90 0.64 -2.54; Ta 2.32 2.26 0.20; Ta 3.11 -0.18 1.04; Si -1.03 3.15 0.65; N 1.62 -0.38 -2.94; Ta -2.56 -1.90 -1.36; N 0.84 -3.09 -1.46; N 0.67 3.43 0.47"}, "moving_most_across_the_top": "the guest", "at_the_end": {"neighbours": {"N": {"count": 5, "shortest_Å": 1.94, "mean_Å": 2.09}, "Si": {"count": 2, "shortest_Å": 2.86, "mean_Å": 2.87}, "Ta": {"count": 6, "shortest_Å": 3.13, "mean_Å": 3.37}}, "charge_e": 2.21, "volume_Å³": 11.8, "moment_μB": 0.0}, "jump_Å": 2.14, "neighbours_left_behind": 9, "other_atoms_that_moved_over_1_Å": [], "band": [[0.0, 0.0], [0.1, 0.09], [0.8, 0.79], [1.3, 0.4], [1.5, 0.2], [1.6, 0.22], [2.0, -0.39], [2.1, -0.92], [2.1, -1.12]], "moved_with_spin": false, "rise_in_the_cell's_pressure_from_start_to_top_GPa": -0.05, "estimated_change_at_a_relaxed_volume_eV": {"barrier": 0.0}}}], "run_times": ["r²SCAN relaxations and elastic bands in our DFT code, for a hop into a vacancy (111 atoms): 35 s on one H200.", "searches for lower electronic states, and single points in r²SCAN, PBEsol and RPBE, in our DFT code, 3 runs (111 to 112 atoms): 42 to 115 s each on one H200.", "a search for paths on the learned potential PET-MAD-S 1.6 (111 atoms): 632 s on 4 vCPUs (AMD EPYC).", "r²SCAN relaxations and elastic bands in our DFT code, for a hop into a vacancy (111 atoms): 33 s on one H100.", "searches for lower electronic states, and single points in r²SCAN, PBEsol and RPBE, in our DFT code, 3 runs (111 to 112 atoms): 43 to 106 s each on one H100.", "r²SCAN relaxations in our DFT code, of a guest on the host's site (112 atoms): 415 s on 8 vCPUs (Intel Xeon).", "r²SCAN relaxation of an element's crystal in our DFT code, 2 runs (1 atoms): 9 to 11 s each on 8 vCPUs (AMD EPYC).", "PBEsol relaxation of an element's crystal in our DFT code, 2 runs (1 atoms): 7 to 8 s each on 8 vCPUs (AMD EPYC).", "RPBE relaxation of an element's crystal in our DFT code, 2 runs (1 atoms): 6 to 9 s each on 8 vCPUs (AMD EPYC)."]}